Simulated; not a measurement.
{"material": "amorphous La₀.₅Ta₀.₅O₁.₇₁N₀.₁₉ on InGaAs₂", "family": "amorphous insulators on silicon, germanium and other cubic channels", "design": {"channel": "InGaAs2", "host": "Ta", "guest": "La", "share": 0.5, "nitrogen": 0.1}, "what": "one periodic stack of amorphous La₀.₅Ta₀.₅O₁.₇₁N₀.₁₉ and InGaAs₂(001), with two interfaces", "formula": "Ga24In24La23Ta23As40N10O89", "method": "A stack is periodic, with two abrupt interfaces on InGaAs₂(001), and has no native oxide, interlayer, hydrogen or fixed charge. Both of the channel's faces end in Ga and In. The insulator has just enough extra anions to take the electrons of the faces' cut bonds. The channel is an unstrained, ordered cell of eight atoms, and not a random alloy. The insulator was melted and quenched between the faces by the learned potential PET-MAD, with every mass set to 25 u, under restraints that keep the channel whole, its back bonds free of anions, the anions apart and the film unpolarised. Then r²SCAN relaxed it for up to about eight steps at one k-point, with the channel's inner planes held, and lined up the two sides by the potentials at their atoms. The insulator's edges are medians over 6 cells of the glass alone, which PET-MAD quenched and r²SCAN relaxed. They are from PBE0 with 1/ε∞ of exact exchange, in one snapshot of PET-MAD's zero-point and 300 K vibrations. The channel's edges are HSE06's at r²SCAN's lattice, with the valence edge raised as spin–orbit coupling raises r²SCAN's. The code is our DFT code, but for the channel's lattice and spin–orbit shift and the glass's ε∞, which are VASP's.", "check_against_measurements": {"summary": "This method failed its check, against internal photoemission from one group on 12 channels and photoemission from seven groups on silicon. Between channels, a change in the insulator's conduction edge over the channel's valence edge was 0.68 eV off (root mean square), where 0.5 was allowed and predicting no change gives 0.70. A change of insulator was 0.69 eV off for electrons, against 0.64, and 0.87 for holes, against 0.92. Without silica, both were about twice as far off as predicting no change. Against internal photoemission, the conduction edges of insulators other than silica lay 0.5 eV too low on silicon, on average, and 0.5 eV too high on germanium. Barriers for holes were 0.7 eV too high on average, and Al₂O₃'s and HfO₂'s on silicon 0.9 to 2.3 eV too high. Nine of the alloy channels weren't compared, SiGe among them. The channel's gap, which the barrier for electrons subtracts, is unchecked, as are the density, the permittivity and the bonds.", "properties": {}}, "caveats": ["The potential feels no long-range field, and it sets where the ions near the interface end up, and so the interface's dipole. Melting eight pairs again in r²SCAN moved their mean barriers by up to 0.7 eV, and the standard errors leave that out.", "A stack has a gap if r²SCAN gives it over 0.3 eV at its one k-point. The others are averaged in, and the mean is unsound if they are the majority.", "By our own rule, a cell is partly crystallised if its cations' strongest Bragg peak is over half a perfect crystal's. Glassy ones have 0.15 to 0.4 of it, and some lie between.", "The hybrid's gaps of these glasses can miss those of real films by about 2 eV either way. Silica's is 9.9 eV against a measured 8.9 (Afanas'ev and Stesmans, 2000)."], "this_stack": {"electron_barrier_ev": 2.553, "hole_barrier_ev": 1.857, "r2scan_gap_at_one_k_point_ev": 1.446}, "mean_of_all_stacks": {"electron_barrier_ev": 2.532, "hole_barrier_ev": 1.879, "percent_with_a_gap": 100.0}, "partly_crystallised": false, "strongest_bragg_peak_of_the_cations": 0.229, "mean_atom_of_the_channel_faces": {"bonds_to_insulator_anions": 2.0, "bonds_to_insulator_cations": 0.0, "bonds_along_the_face": 0.0, "share_with_under_four_bonds": 0.062}, "largest_force_left_ev_angstrom": 0.578, "quench_ps": 13.8, "structure_from_learned_potential": {"lattice_angstrom": [[11.782, 0.0, 0.0], [0.0, 11.782, 0.0], [0.0, 0.0, 33.754]], "sites_fractional": [["Ga", 0.962, 0.9946, 0.4394], ["In", 0.2986, 0.3059, 0.4403], ["Ga", 0.0068, 0.5031, 0.4262], ["In", 0.1893, 0.7235, 0.4518], ["Ga", 0.4887, 0.985, 0.4362], ["In", 0.7895, 0.2962, 0.4377], ["Ga", 0.4993, 0.5113, 0.4242], ["In", 0.7261, 0.7217, 0.4398], ["As", 0.1317, 0.3746, 0.3916], ["As", 0.3806, 0.1292, 0.3977], ["As", 0.0976, 0.8692, 0.3996], ["As", 0.3644, 0.6452, 0.3962], ["As", 0.6198, 0.3699, 0.3919], ["As", 0.8893, 0.1405, 0.3933], ["As", 0.6151, 0.8681, 0.3948], ["As", 0.8783, 0.6298, 0.3899], ["Ga", 0.008, 0.2525, 0.3481], ["In", 0.2431, 0.9974, 0.3529], ["Ga", 0.9975, 0.7513, 0.3486], ["In", 0.2559, 0.5087, 0.3482], ["Ga", 0.5, 0.2445, 0.3496], ["In", 0.7522, 0.003, 0.3511], ["Ga", 0.4949, 0.7508, 0.35], ["In", 0.7488, 0.4989, 0.3476], ["As", 0.1151, 0.125, 0.3054], ["As", 0.385, 0.375, 0.3054], ["As", 0.1151, 0.625, 0.3054], ["As", 0.385, 0.875, 0.3054], ["As", 0.6151, 0.125, 0.3054], ["As", 0.885, 0.375, 0.3054], ["As", 0.6151, 0.625, 0.3054], ["As", 0.885, 0.875, 0.3054], ["Ga", 0.0, 0.0, 0.2618], ["In", 0.25, 0.25, 0.2618], ["Ga", 0.0, 0.5, 0.2618], ["In", 0.25, 0.75, 0.2618], ["Ga", 0.5, 0.0, 0.2618], ["In", 0.75, 0.25, 0.2618], ["Ga", 0.5, 0.5, 0.2618], ["In", 0.75, 0.75, 0.2618], ["As", 0.1151, 0.375, 0.2182], ["As", 0.385, 0.125, 0.2182], ["As", 0.1151, 0.875, 0.2182], ["As", 0.385, 0.625, 0.2182], ["As", 0.6151, 0.375, 0.2182], ["As", 0.885, 0.125, 0.2182], ["As", 0.6151, 0.875, 0.2182], ["As", 0.885, 0.625, 0.2182], ["Ga", 0.0, 0.25, 0.1745], ["In", 0.25, 0.0, 0.1745], ["Ga", 0.0, 0.75, 0.1745], ["In", 0.25, 0.5, 0.1745], ["Ga", 0.5, 0.25, 0.1745], ["In", 0.75, 0.0, 0.1745], ["Ga", 0.5, 0.75, 0.1745], ["In", 0.75, 0.5, 0.1745], ["As", 0.1151, 0.125, 0.1309], ["As", 0.385, 0.375, 0.1309], ["As", 0.1151, 0.625, 0.1309], ["As", 0.385, 0.875, 0.1309], ["As", 0.6151, 0.125, 0.1309], ["As", 0.885, 0.375, 0.1309], ["As", 0.6151, 0.625, 0.1309], ["As", 0.885, 0.875, 0.1309], ["Ga", 0.9935, 0.0067, 0.0875], ["In", 0.2471, 0.2492, 0.0888], ["Ga", 0.0031, 0.4977, 0.0889], ["In", 0.2582, 0.7419, 0.087], ["Ga", 0.5058, 0.9969, 0.0895], ["In", 0.7564, 0.2397, 0.0832], ["Ga", 0.5058, 0.4949, 0.087], ["In", 0.7529, 0.7468, 0.0895], ["As", 0.1174, 0.3769, 0.0422], ["As", 0.3906, 0.1286, 0.0471], ["As", 0.1098, 0.8675, 0.047], ["As", 0.4062, 0.6289, 0.0427], ["As", 0.6087, 0.3637, 0.0391], ["As", 0.9061, 0.1318, 0.0372], ["As", 0.6277, 0.8803, 0.0475], ["As", 0.8851, 0.6175, 0.047], ["Ga", 0.994, 0.3457, 0.9837], ["In", 0.2388, 0.0107, 0.0137], ["Ga", 0.988, 0.7492, 0.0047], ["In", 0.29, 0.474, 0.0071], ["Ga", 0.4796, 0.2454, 0.9941], ["In", 0.7942, 0.9684, 0.005], ["Ga", 0.5397, 0.7504, 0.0007], ["In", 0.7362, 0.5125, 0.0029], ["O", 0.2101, 0.5456, 0.5652], ["O", 0.4947, 0.7119, 0.8362], ["N", 0.4095, 0.9828, 0.8963], ["Ta", 0.0978, 0.1215, 0.9249], ["Ta", 0.5367, 0.3399, 0.5936], ["O", 0.3188, 0.1828, 0.6481], ["O", 0.5991, 0.498, 0.6095], ["O", 0.8564, 0.3744, 0.6372], ["O", 0.4254, 0.4098, 0.5618], ["Ta", 0.7351, 0.9939, 0.7378], ["O", 0.4986, 0.1798, 0.6025], ["O", 0.569, 0.0671, 0.4734], ["O", 0.2034, 0.0226, 0.612], ["O", 0.2415, 0.4564, 0.8868], ["O", 0.7503, 0.0233, 0.5441], ["O", 0.2347, 0.7528, 0.6041], ["O", 0.4629, 0.961, 0.6968], ["La", 0.4224, 0.3021, 0.7895], ["La", 0.2743, 0.8795, 0.665], ["O", 0.0247, 0.9878, 0.9217], ["Ta", 0.1425, 0.5936, 0.7049], ["Ta", 0.033, 0.0759, 0.6085], ["O", 0.2634, 0.6866, 0.7972], ["O", 0.3933, 0.358, 0.9673], ["O", 0.196, 0.1101, 0.9666], ["O", 0.2103, 0.3254, 0.7951], ["La", 0.5129, 0.1799, 0.6815], ["O", 0.3948, 0.0346, 0.81], ["O", 0.9702, 0.415, 0.5548], ["La", 0.8904, 0.4021, 0.9017], ["Ta", 0.3462, 0.0881, 0.5989], ["Ta", 0.1346, 0.5815, 0.9296], ["O", 0.0061, 0.9327, 0.8167], ["Ta", 0.7005, 0.6585, 0.5943], ["N", 0.4683, 0.3328, 0.8809], ["Ta", 0.3042, 0.0226, 0.8568], ["Ta", 0.8941, 0.625, 0.8439], ["O", 0.2887, 0.5532, 0.9526], ["O", 0.477, 0.8472, 0.9614], ["O", 0.4186, 0.6836, 0.5426], ["O", 0.0593, 0.1694, 0.562], ["O", 0.694, 0.951, 0.955], ["O", 0.3985, 0.5086, 0.8042], ["Ta", 0.2633, 0.3385, 0.6575], ["Ta", 0.4215, 0.6685, 0.7901], ["Ta", 0.1717, 0.6969, 0.5575], ["O", 0.8309, 0.7326, 0.4892], ["Ta", 0.7193, 0.0655, 0.4913], ["O", 0.5505, 0.8695, 0.5353], ["O", 0.4697, 0.5642, 0.9025], ["O", 0.0479, 0.1112, 0.6628], ["O", 0.294, 0.1881, 0.5593], ["La", 0.5597, 0.7563, 0.6966], ["O", 0.7279, 0.86, 0.7108], ["O", 0.4158, 0.1492, 0.7424], ["La", 0.9913, 0.5103, 0.6149], ["Ta", 0.9343, 0.0587, 0.7912], ["O", 0.3991, 0.8901, 0.4688], ["O", 0.1894, 0.1311, 0.8788], ["O", 0.8147, 0.9645, 0.4631], ["Ta", 0.7183, 0.4466, 0.6564], ["O", 0.7982, 0.5871, 0.6326], ["O", 0.3825, 0.7233, 0.6708], ["O", 0.631, 0.3122, 0.6455], ["O", 0.6231, 0.4157, 0.788], ["O", 0.4068, 0.3866, 0.6396], ["O", 0.2067, 0.6964, 0.8963], ["O", 0.0304, 0.6861, 0.8207], ["O", 0.1237, 0.53, 0.7533], ["La", 0.6038, 0.9732, 0.8323], ["La", 0.617, 0.5238, 0.8494], ["O", 0.5164, 0.1199, 0.9641], ["O", 0.0821, 0.6814, 0.9683], ["O", 0.7798, 0.5865, 0.8084], ["O", 0.0112, 0.6826, 0.5586], ["O", 0.779, 0.5734, 0.8886], ["La", 0.1669, 0.5189, 0.8205], ["O", 0.6926, 0.1102, 0.7011], ["O", 0.2612, 0.9559, 0.7355], ["O", 0.5424, 0.6179, 0.7535], ["La", 0.1846, 0.3496, 0.5472], ["N", 0.7215, 0.3449, 0.8675], ["O", 0.877, 0.8265, 0.9786], ["N", 0.7391, 0.4029, 0.7127], ["N", 0.5769, 0.7355, 0.6178], ["O", 0.7041, 0.5848, 0.5437], ["O", 0.1487, 0.3547, 0.6206], ["O", 0.0002, 0.9331, 0.5894], ["La", 0.1914, 0.0678, 0.5117], ["O", 0.4142, 0.4297, 0.4632], ["O", 0.8793, 0.1346, 0.6132], ["O", 0.5823, 0.9845, 0.7641], ["La", 0.8852, 0.2005, 0.6845], ["Ta", 0.3991, 0.8398, 0.5218], ["La", 0.62, 0.928, 0.5927], ["Ta", 0.4139, 0.9874, 0.749], ["O", 0.9929, 0.2353, 0.9398], ["O", 0.5995, 0.8606, 0.8927], ["N", 0.2352, 0.8861, 0.8493], ["O", 0.8513, 0.4055, 0.9717], ["O", 0.8646, 0.7722, 0.8685], ["O", 0.9549, 0.4625, 0.8358], ["N", 0.8922, 0.049, 0.7362], ["O", 0.01, 0.5776, 0.6783], ["Ta", 0.6026, 0.2408, 0.8704], ["La", 0.8459, 0.2538, 0.5594], ["O", 0.0988, 0.1036, 0.7759], ["O", 0.0777, 0.4401, 0.9496], ["O", 0.0056, 0.5911, 0.8942], ["O", 0.1615, 0.7503, 0.7116], ["O", 0.4865, 0.3601, 0.7245], ["Ta", 0.5475, 0.987, 0.9332], ["La", 0.5261, 0.5278, 0.5161], ["O", 0.6032, 0.5944, 0.4568], ["N", 0.9834, 0.3025, 0.7443], ["O", 0.6493, 0.6559, 0.9772], ["O", 0.4296, 0.8147, 0.7621], ["O", 0.6078, 0.557, 0.6842], ["La", 0.8377, 0.3658, 0.7892], ["La", 0.4052, 0.6094, 0.6171], ["Ta", 0.3805, 0.4377, 0.9129], ["O", 0.0742, 0.5892, 0.4672], ["O", 0.4346, 0.968, 0.6204], ["La", 0.8976, 0.5591, 0.5084], ["O", 0.2034, 0.2504, 0.4882], ["O", 0.8952, 0.1916, 0.8176], ["O", 0.2455, 0.5064, 0.6736], ["O", 0.22, 0.291, 0.7094], ["La", 0.1517, 0.843, 0.7775], ["O", 0.3426, 0.9704, 0.5485], ["La", 0.7487, 0.7655, 0.925], ["Ta", 0.5995, 0.4658, 0.7341], ["Ta", 0.1264, 0.2499, 0.7546], ["O", 0.0276, 0.9929, 0.4888], ["La", 0.0552, 0.8307, 0.8768], ["O", 0.5766, 0.1875, 0.8198], ["La", 0.9035, 0.8705, 0.5319], ["O", 0.6537, 0.3266, 0.558], ["N", 0.7801, 0.2111, 0.492], ["O", 0.6283, 0.0931, 0.8935], ["La", 0.3903, 0.7661, 0.8963], ["N", 0.2235, 0.7796, 0.5114], ["O", 0.8946, 0.429, 0.4569], ["O", 0.7737, 0.7952, 0.581], ["O", 0.7772, 0.987, 0.798]]}, "structure_after_r2scan": {"lattice_angstrom": [[11.782, 0.0, 0.0], [0.0, 11.782, 0.0], [0.0, 0.0, 33.754]], "sites_fractional": [["Ga", 0.9515, 0.993, 0.4394], ["In", 0.293, 0.2994, 0.4402], ["Ga", 0.0019, 0.5036, 0.4254], ["In", 0.1825, 0.7256, 0.4519], ["Ga", 0.4875, 0.9839, 0.434], ["In", 0.7862, 0.2957, 0.4373], ["Ga", 0.4936, 0.5076, 0.4229], ["In", 0.7199, 0.7175, 0.4386], ["As", 0.1276, 0.3727, 0.3916], ["As", 0.3779, 0.1278, 0.3961], ["As", 0.0915, 0.869, 0.3989], ["As", 0.3621, 0.6459, 0.3957], ["As", 0.6158, 0.3668, 0.3913], ["As", 0.8874, 0.1412, 0.3926], ["As", 0.6144, 0.8664, 0.3934], ["As", 0.8753, 0.631, 0.3889], ["Ga", 0.0073, 0.2524, 0.3481], ["In", 0.2399, 0.9946, 0.3534], ["Ga", 0.9966, 0.7499, 0.3482], ["In", 0.2537, 0.5067, 0.3488], ["Ga", 0.4974, 0.2429, 0.3492], ["In", 0.7516, 0.0025, 0.3513], ["Ga", 0.4935, 0.749, 0.3497], ["In", 0.7467, 0.4965, 0.348], ["As", 0.1151, 0.125, 0.3054], ["As", 0.385, 0.375, 0.3054], ["As", 0.1151, 0.625, 0.3054], ["As", 0.385, 0.875, 0.3054], ["As", 0.6151, 0.125, 0.3054], ["As", 0.885, 0.375, 0.3054], ["As", 0.6151, 0.625, 0.3054], ["As", 0.885, 0.875, 0.3054], ["Ga", 0.0, 0.0, 0.2618], ["In", 0.25, 0.25, 0.2618], ["Ga", 0.0, 0.5, 0.2618], ["In", 0.25, 0.75, 0.2618], ["Ga", 0.5, 0.0, 0.2618], ["In", 0.75, 0.25, 0.2618], ["Ga", 0.5, 0.5, 0.2618], ["In", 0.75, 0.75, 0.2618], ["As", 0.1151, 0.375, 0.2182], ["As", 0.385, 0.125, 0.2182], ["As", 0.1151, 0.875, 0.2182], ["As", 0.385, 0.625, 0.2182], ["As", 0.6151, 0.375, 0.2182], ["As", 0.885, 0.125, 0.2182], ["As", 0.6151, 0.875, 0.2182], ["As", 0.885, 0.625, 0.2182], ["Ga", 0.0, 0.25, 0.1745], ["In", 0.25, 0.0, 0.1745], ["Ga", 0.0, 0.75, 0.1745], ["In", 0.25, 0.5, 0.1745], ["Ga", 0.5, 0.25, 0.1745], ["In", 0.75, 0.0, 0.1745], ["Ga", 0.5, 0.75, 0.1745], ["In", 0.75, 0.5, 0.1745], ["As", 0.1151, 0.125, 0.1309], ["As", 0.385, 0.375, 0.1309], ["As", 0.1151, 0.625, 0.1309], ["As", 0.385, 0.875, 0.1309], ["As", 0.6151, 0.125, 0.1309], ["As", 0.885, 0.375, 0.1309], ["As", 0.6151, 0.625, 0.1309], ["As", 0.885, 0.875, 0.1309], ["Ga", 0.9941, 0.0057, 0.0873], ["In", 0.2463, 0.2492, 0.0875], ["Ga", 0.0033, 0.4971, 0.088], ["In", 0.2589, 0.7406, 0.0866], ["Ga", 0.5056, 0.9976, 0.0885], ["In", 0.7545, 0.2412, 0.0828], ["Ga", 0.5057, 0.4955, 0.086], ["In", 0.749, 0.7499, 0.0892], ["As", 0.1153, 0.376, 0.0396], ["As", 0.3901, 0.1277, 0.0452], ["As", 0.1072, 0.863, 0.0471], ["As", 0.4061, 0.6292, 0.0408], ["As", 0.6054, 0.3626, 0.0378], ["As", 0.9049, 0.1311, 0.0376], ["As", 0.6251, 0.8807, 0.0453], ["As", 0.8787, 0.6157, 0.048], ["Ga", 0.9934, 0.3476, 0.9802], ["In", 0.2402, 0.0025, 0.0136], ["Ga", 0.9823, 0.7448, 0.0054], ["In", 0.2916, 0.4715, 0.0048], ["Ga", 0.4763, 0.2433, 0.9906], ["In", 0.795, 0.9676, 0.0032], ["Ga", 0.5395, 0.7499, 0.9972], ["In", 0.734, 0.5119, 0.0018], ["O", 0.2036, 0.551, 0.5613], ["O", 0.4994, 0.7135, 0.8323], ["N", 0.4188, 0.9865, 0.8909], ["Ta", 0.0911, 0.1166, 0.9234], ["Ta", 0.5317, 0.3388, 0.5917], ["O", 0.3115, 0.1699, 0.6447], ["O", 0.5949, 0.4961, 0.6095], ["O", 0.8556, 0.3776, 0.6395], ["O", 0.4185, 0.4219, 0.5639], ["Ta", 0.7208, 0.9834, 0.733], ["O", 0.4963, 0.1753, 0.596], ["O", 0.5643, 0.0725, 0.4697], ["O", 0.1914, 0.0298, 0.6023], ["O", 0.2412, 0.4682, 0.8808], ["O", 0.7411, 0.0271, 0.5445], ["O", 0.2269, 0.7589, 0.6018], ["O", 0.4404, 0.9468, 0.6943], ["La", 0.4177, 0.3, 0.7889], ["La", 0.2536, 0.9025, 0.6632], ["O", 0.0129, 0.988, 0.9136], ["Ta", 0.1962, 0.6239, 0.6943], ["Ta", 0.0228, 0.0792, 0.6068], ["O", 0.2617, 0.6876, 0.8151], ["O", 0.3929, 0.3564, 0.9635], ["O", 0.185, 0.0897, 0.9654], ["O", 0.2036, 0.3253, 0.7897], ["La", 0.5042, 0.1907, 0.6789], ["O", 0.3835, 0.0431, 0.8066], ["O", 0.9601, 0.4189, 0.5546], ["La", 0.8891, 0.4032, 0.8995], ["Ta", 0.3426, 0.0906, 0.5938], ["Ta", 0.1291, 0.5845, 0.9287], ["O", 0.0065, 0.9219, 0.808], ["Ta", 0.6876, 0.6566, 0.5963], ["N", 0.4685, 0.3387, 0.8764], ["Ta", 0.3031, 0.0327, 0.8559], ["Ta", 0.8879, 0.6219, 0.8398], ["O", 0.2826, 0.545, 0.95], ["O", 0.478, 0.8482, 0.958], ["O", 0.4199, 0.6848, 0.5374], ["O", 0.0427, 0.1732, 0.5595], ["O", 0.697, 0.9517, 0.9528], ["O", 0.3897, 0.5045, 0.8023], ["Ta", 0.2593, 0.3322, 0.6532], ["Ta", 0.4072, 0.6646, 0.7915], ["Ta", 0.1631, 0.7025, 0.5558], ["O", 0.8224, 0.732, 0.4877], ["Ta", 0.7104, 0.0668, 0.4915], ["O", 0.5464, 0.8789, 0.5346], ["O", 0.4642, 0.5682, 0.8999], ["O", 0.0435, 0.1089, 0.6609], ["O", 0.2887, 0.1976, 0.5563], ["La", 0.5368, 0.755, 0.6963], ["O", 0.7079, 0.8573, 0.7016], ["O", 0.4178, 0.1467, 0.7391], ["La", 0.9865, 0.5095, 0.6175], ["Ta", 0.9265, 0.0472, 0.7849], ["O", 0.4058, 0.8795, 0.4649], ["O", 0.1904, 0.1408, 0.8801], ["O", 0.803, 0.9672, 0.4618], ["Ta", 0.7116, 0.4449, 0.6566], ["O", 0.7918, 0.5863, 0.6332], ["O", 0.3394, 0.7063, 0.6732], ["O", 0.6393, 0.3051, 0.6395], ["O", 0.6103, 0.4153, 0.7871], ["O", 0.4163, 0.3578, 0.6396], ["O", 0.1981, 0.7187, 0.9051], ["O", 0.0211, 0.6768, 0.8132], ["O", 0.1966, 0.5737, 0.7455], ["La", 0.6011, 0.9703, 0.83], ["La", 0.6109, 0.5229, 0.8493], ["O", 0.5139, 0.1181, 0.9609], ["O", 0.0706, 0.661, 0.9719], ["O", 0.7709, 0.5858, 0.8055], ["O", 0.002, 0.6887, 0.5555], ["O", 0.7791, 0.5708, 0.8864], ["La", 0.1589, 0.5127, 0.8152], ["O", 0.675, 0.1065, 0.6999], ["O", 0.2465, 0.9709, 0.7339], ["O", 0.5252, 0.6211, 0.7512], ["La", 0.17, 0.3526, 0.5441], ["N", 0.7215, 0.3412, 0.8638], ["O", 0.8784, 0.8258, 0.9773], ["N", 0.7259, 0.3973, 0.7121], ["N", 0.5597, 0.7322, 0.6185], ["O", 0.6966, 0.5907, 0.5444], ["O", 0.1439, 0.3479, 0.6162], ["O", 0.9867, 0.9365, 0.5887], ["La", 0.1738, 0.0651, 0.5143], ["O", 0.4089, 0.424, 0.4609], ["O", 0.8694, 0.1398, 0.6127], ["O", 0.5673, 0.9576, 0.7607], ["La", 0.874, 0.1989, 0.6833], ["Ta", 0.3993, 0.8414, 0.5189], ["La", 0.6101, 0.9289, 0.5949], ["Ta", 0.4004, 0.9875, 0.7472], ["O", 0.9883, 0.2311, 0.9392], ["O", 0.6072, 0.8613, 0.8901], ["N", 0.2354, 0.8967, 0.8507], ["O", 0.8496, 0.4082, 0.9702], ["O", 0.8605, 0.7694, 0.8644], ["O", 0.9476, 0.4583, 0.833], ["N", 0.8775, 0.0402, 0.7304], ["O", 0.0564, 0.587, 0.6735], ["Ta", 0.6012, 0.2395, 0.8686], ["La", 0.8341, 0.2574, 0.5593], ["O", 0.0818, 0.1068, 0.7702], ["O", 0.0718, 0.4354, 0.9434], ["O", 0.0102, 0.5972, 0.8897], ["O", 0.1498, 0.7787, 0.7049], ["O", 0.4739, 0.3658, 0.7234], ["Ta", 0.5508, 0.9854, 0.9304], ["La", 0.5259, 0.5212, 0.5151], ["O", 0.6011, 0.5874, 0.4544], ["N", 0.9772, 0.3139, 0.7411], ["O", 0.6495, 0.6547, 0.9746], ["O", 0.3849, 0.8081, 0.7617], ["O", 0.6004, 0.5567, 0.6832], ["La", 0.8225, 0.3557, 0.7888], ["La", 0.3919, 0.6032, 0.6132], ["Ta", 0.3756, 0.4414, 0.909], ["O", 0.0709, 0.5886, 0.4656], ["O", 0.4208, 0.9644, 0.6166], ["La", 0.8901, 0.5606, 0.5089], ["O", 0.1901, 0.2444, 0.4856], ["O", 0.8789, 0.176, 0.812], ["O", 0.2652, 0.4984, 0.6612], ["O", 0.2107, 0.2901, 0.704], ["La", 0.1576, 0.8251, 0.7727], ["O", 0.3402, 0.9777, 0.5428], ["La", 0.7518, 0.7648, 0.9228], ["Ta", 0.5878, 0.4687, 0.7337], ["Ta", 0.1168, 0.2513, 0.7499], ["O", 0.0171, 0.9819, 0.488], ["La", 0.0528, 0.8297, 0.8714], ["O", 0.5753, 0.1849, 0.8179], ["La", 0.8879, 0.8687, 0.5333], ["O", 0.6393, 0.3378, 0.5517], ["N", 0.7778, 0.2092, 0.491], ["O", 0.6332, 0.093, 0.8915], ["La", 0.3792, 0.7742, 0.8902], ["N", 0.218, 0.7858, 0.5102], ["O", 0.8882, 0.4311, 0.4555], ["O", 0.761, 0.794, 0.5831], ["O", 0.7677, 0.9725, 0.7919]]}, "definitions": "The barrier for holes is the channel's valence edge less the insulator's, and that for electrons is the insulator's conduction edge less the channel's. By our own rule, the glass's valence edge passes over one filled level for every 20 anions, which in oxides usually puts it 0.2 to 0.7 eV under the highest, and with nitrogen can put it further. Its conduction edge passes over up to as many empty levels that are spread over fewer than ten atoms.", "run_times": ["r²SCAN and HSE06 on the channel's crystal in our DFT code (8 atoms): 279 s on 16 vCPUs (AMD EPYC).", "melt, quench and vibrations of the glass with PET-MAD, 6 runs (93 atoms): 976 to 1,586 s each on 4 vCPUs (Intel Xeon).", "r²SCAN relaxation of the glass in our DFT code, 6 runs (93 atoms): 315 to 918 s each on 16 vCPUs (Intel Xeon).", "levels of the glass in our DFT code, once with HSE06 and twice with dielectric-dependent PBE0, 6 runs (93 atoms): 209 to 682 s each on 16 vCPUs (AMD EPYC, Intel Xeon).", "melt and quench of the insulator on the channel with PET-MAD, 10 runs (233 atoms): 762 to 1,002 s each on 16 vCPUs (AMD EPYC, Intel Xeon).", "r²SCAN relaxation of the stack in our DFT code, 10 runs (233 atoms): 373 to 874 s each on 16 vCPUs (Intel Xeon)."]}